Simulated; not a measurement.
{"formula": "CuMg2GaS4", "space_group": "I-42m", "property": "spin–orbit splittings at the band edges", "method": {"name": "r²SCAN with spin–orbit coupling", "program": "dft", "known_error": "In our tests on 11 semiconductors with no atom heavier than tellurium, r²SCAN's split-off energies were typically 5% under the measured ones (in Carrier and Wei, arXiv:cond-mat/0403409), while its gaps are usually too narrow, and its spin splittings have had only one test against measurement (Sakano et al., arXiv:1205.3005)."}, "notes": ["The bands, and so the gap, were made self-consistent with spin–orbit coupling, with no atom moved.", "The remaining notes are on the crystal's structure and ground state.", "r²SCAN puts Cu's and Ag's filled d levels too high, so such a compound's gap is typically 0.6 to 1.1 eV too narrow, and can close."], "values": {"r²SCAN_gap_without_the_coupling_eV": 2.06, "r²SCAN_gap_with_the_coupling_eV": 2.04, "valence_top_at": "Γ", "conduction_bottom_at": "Γ", "valence_spin_splitting_meV": 0, "valence_spin_splitting_coefficient_α_eV_Å": "under 0.05", "conduction_spin_splitting_meV": 0, "conduction_spin_splitting_coefficient_α_eV_Å": "under 0.05"}, "structure": {"cell": {"a": 5.492, "c": 10.922}, "sites": [["Cu", "2a", 0, 0, 0], ["Mg", "4d", 0, 0.5, 0.25], ["Ga", "2b", 0, 0, 0.5], ["S", "8i", 0.2464, 0.2464, 0.384]], "relaxed_in": "r²SCAN", "starting_structure": "a calculated one, made by putting other elements into a structure from the Materials Project or the Crystallography Open Database and relaxing it with the learned potential PET-OMat"}, "ground_state": {"method": "r²SCAN", "program": "dft", "energy_above_hull_meV_per_atom": 38, "magnetic_order": "none"}, "notes_on_the_results": {"notes": ["Without the coupling, the valence edge at Γ has three levels within 92 meV. With it, the second pair of levels there lies 87 meV lower than the first, and the third 121 meV lower. The closest fit to one threefold level has a split-off energy of 59 meV. That doesn't count as a value, since unrelated levels can fit an energy so far under their spread by chance.", "Without the coupling, the conduction edge isn't a threefold level that lies clear of the other bands, so it gets no split-off energy.", "Spins at the valence edge: the band's two branches lie within 1 meV of each other. Near Γ they have no splitting that is linear in k, or one with a coefficient under 0.05 eV Å.", "Spins at the conduction edge: the band's two branches lie within 1 meV of each other. Near Γ they have no splitting that is linear in k, or one with a coefficient under 0.05 eV Å."]}, "run_times": {"this_property": ["r²SCAN+SOC single point with band energies (8 atoms, 75 k-points, with a search for the band edges): 26 s on 16 vCPUs (AMD EPYC)."]}}